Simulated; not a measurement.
{"step": "SiF(CH3)3* → SiF(CH3)2* + CH3*", "face": "Mo(110)", "about": "Part of a network of reactions for the thermal atomic layer deposition of Mo on itself. The slab was cut from the crystal at rev-vdW-DF2's lattice (a = 3.149 Å), and is 6.7 Å thick, with its lowest 50% of atoms held. In rev-vdW-DF2's tests of this slab with Cl, CO and an adatom, a finer k-mesh than the energies' moved an energy of adsorption by up to 0.03 eV (1.5%), a wider cell (where the site was the same) by 0.02 eV (0.8%), and more held layers by 0.02 eV (0.9%), where the percentages are of those energies' mean size. ", "method": "Plane-wave PAW DFT in our DFT code. rev-vdW-DF2 made the structures and vibrations, from starts that learned potentials proposed, and r²SCAN+rVV10, optB88-vdW and RPBE are single points on those structures. optB88-vdW is close kin to rev-vdW-DF2, so their agreement shows little, and RPBE has no dispersion, so it binds large fragments too weakly. A star marks what is adsorbed. Each fragment is alone in its cell on a clean face, where a film that grows is crowded and rough. Energies are electronic, with no zero-point energy unless they say so. The slab is Mo64, with its lowest 32 atoms held, in a cell of 1.12 nm² by 27.5 Å, with a dipole correction. Its k-mesh is 2×2 shifted for structures and 3×3 for energies, which are extrapolated from a Gaussian smearing of 0.2 eV. Each energy had a search for lower electronic states. rev-vdW-DF2's also tested for a magnet, and the other methods have spin only where it found one. Wavenumbers are with the slab held still, so by the reduced mass the stretch of a bond to one of its atoms is too low, by up to about half where that atom is much the lighter. Reactants and products are each at their lowest found, and apart, from runs that aren't among those timed here. For a metal complex that any cycle doses, a whole silane, H2, O2, O3 and N2O, that is only among the forms in which it lands from the gas. Free molecules and solids were relaxed in rev-vdW-DF2 too, in cells and meshes of their own, and each method has one cutoff for them and the slab. Atoms count as bonded within 1.22 times the sum of their covalent radii plus 0.1 Å, and hollows of different stacking aren't told apart.", "search": "The learned potential PET-MAD began 18 scans and 40 guesses with the bonds half made, and refined the lowest, which it also tried at 24 other places. Another learned potential climbed from 32 copies of the lowest tops. DFT tried 1 of the lowest paths, and a lower one may exist. Moves between sites and conformers are taken to be faster than the step. One calculator jumped between all these structures, which is the likely cause of any warning on its trajectory's energy.", "known_errors": ["Against 15 barriers of small molecules on Ru, Rh, Ir and NiAl, derived from measurements (three are those of functionals that match molecular beams, one of them RPBE), the mean absolute error was 0.41 eV (46% of the mean size) in rev-vdW-DF2, 0.50 (55%) in r²SCAN+rVV10, 0.35 (39%) in optB88-vdW and 0.16 (18%) in RPBE. On average rev-vdW-DF2 put the 7 from the gas 0.56 eV (77%) too low, the 5 splittings on the surface 0.29 eV (31%) too low and the 3 recombinations 0.28 eV (22%) too high. In rev-vdW-DF2, 29 differences between them of over 0.2 eV (0.87 on average) were 58% off, and 86% had the right sign. So rev-vdW-DF2 missed our pass mark (0.2 eV and 25%, with differences under 50% off and 85% right in sign). RPBE met it. Trends between faces are barely tested. No measured case had a halogen, a precursor or a large ligand, or was on Mo or a silicide.", "A random 162 steps were searched again on PET-MAD alone, about three times as hard and from another seed. In rev-vdW-DF2 its top was over 0.1 eV lower (about 14% of a typical barrier) in 24, and that much higher in 11. Only 10 of the lower ones were converged saddles that lead to the products, and those were at most 0.5 eV lower.", "As a test of the program alone, VASP made r²SCAN+rVV10 single points on the same structures for 1099 steps of smaller fragments without spin. Its barriers differed from our DFT code's by a mean 0.004 eV (0.6% of their mean size), and by at most 0.03."], "outcome": "The top is a saddle that was converged on DFT's forces, with a negative curvature along its mode. DFT relaxations from its two sides gave the structures before and after it. Those could stop at 0.05 eV/Å, so either may be a shelf and no true minimum.", "reaction_energy_eV": {"rev-vdW-DF2": -1.02, "r²SCAN+rVV10": -1.15, "optB88-vdW": -0.81, "RPBE": -0.4, "range": "0.75 eV, 89% of their mean size (0.34 eV without RPBE)", "signs": "agree"}, "in_rev-vdW-DF2": {"apart": {"SiF(CH3)3*": "F to 1 Mo", "CH3*": "C to 3 Mo", "SiF(CH3)2*": "C to 1 Mo; H to 1 Mo; Si to 3 Mo; F to 1 Mo"}, "along_the_path": {"before": {"eV_against_the_top_on_the_structures_mesh": -1.21, "parting_Si5–C6_Å": 1.89, "bonded": "no bond to the slab"}, "top": {"eV_against_the_top_on_the_structures_mesh": 0.0, "parting_Si5–C6_Å": 2.51, "bonded": "C to 3 Mo; H to 1 Mo"}, "after": {"eV_against_the_top_on_the_structures_mesh": -2.13, "parting_Si5–C6_Å": 3.5, "bonded": "C to 1 Mo (×2); H to 1 Mo (×4); Si to 3 Mo; C to 3 Mo"}}, "at_the_top": {"bonds_to_the_slab_Å": {"C6–Mo(s)": [2.33, 2.41, 2.41], "H7–Mo(s)": [2.04]}, "own_bonds_Å": {"C1–Si5": 1.85, "Si5–H7": 1.82, "C6–H7": 1.22, "Si5–C10": 1.85, "Si5–F14": 1.61}, "bader_charge_e": -0.2, "bader_charges_e": {"C1": -0.78, "Si5": 2.67, "C6": -0.57, "C10": -0.77, "F14": -0.86}, "work_function_eV": {"clean": 4.84, "with_it": 3.81}, "d_band_centre_of_the_bonded_atoms_when_clean_eV": -0.21, "largest_move_of_a_slab_atom_Å": 0.08, "wavenumbers_cm-1": "341i 16 32 44 84 103 131 137 149 198 247 250 295 364 443 612 652 695 735 764 799 804 859 920 1011 1082 1238 1243 1258 1377 1381 1384 1393 1687 2679 2749 2926 2931 2997 3008 3026 3027", "structure_Å": "C1 0.00 0.00 3.95; H2 0.15 0.25 5.01; H3 -0.72 0.70 3.51; H4 0.96 0.13 3.42; Si5 -0.60 -1.74 3.81; C6 0.44 -2.68 1.73; H7 -0.53 -1.99 2.01; H8 0.29 -3.69 2.19; H9 1.36 -2.20 2.16; C10 -2.38 -2.20 4.07; H11 -2.60 -2.24 5.15; H12 -3.03 -1.47 3.58; H13 -2.59 -3.19 3.63; F14 0.32 -2.70 4.72; Mo(s) 1.94 -1.86 0.03; Mo(s) -0.84 -1.77 0.01; Mo(s) 0.16 -4.38 0.03"}}, "notes": ["SiF(CH3)3* is taken as it lands from the gas, with no full bond from its Si to the slab. A form with one may be much lower, and may be the one in which it lands on another face.", "In RPBE the reactant lies above the free molecule at this structure, so that method's rates here mean little."], "run_times": ["a search for a fragment's poses with the learned potential PET-MAD (78 atoms): 459 s on 16 vCPUs (AMD EPYC).", "a search for a step's saddles with the learned potential PET-MAD (78 atoms): 1,296 s on 16 vCPUs (AMD EPYC).", "rev-vdW-DF2 search for a saddle and its ends in our DFT code, with the learned potential PET-MAD choosing the steps, 3 runs (78 atoms): 909 to 2,851 s each on 16 vCPUs (AMD EPYC).", "rev-vdW-DF2 relaxation of a slab in our DFT code (64 atoms): 29 s on 16 vCPUs (AMD EPYC).", "rev-vdW-DF2 single point on a slab in our DFT code, with a search for lower electronic states, 3 runs (64 to 78 atoms): 26 to 350 s each on 16 vCPUs (AMD EPYC).", "r²SCAN+rVV10 single point on a slab in our DFT code, with a search for lower electronic states, 2 runs (64 to 78 atoms): 130 to 361 s each on 16 vCPUs (AMD EPYC, Intel Xeon).", "optB88-vdW single point on a slab in our DFT code, with a search for lower electronic states, 2 runs (64 to 78 atoms): 59 to 62 s each on 16 vCPUs (AMD EPYC).", "RPBE single point on a slab in our DFT code, with a search for lower electronic states, 2 runs (64 to 78 atoms): 35 to 121 s each on 16 vCPUs (AMD EPYC).", "searches for saddles and their ends with a learned potential, and not DFT (78 atoms): 30 s on one shared H100.", "rev-vdW-DF2 relaxation of a held top in our DFT code, with the learned potential PET-MAD choosing the steps (78 atoms): 106 s on 16 vCPUs (AMD EPYC).", "rev-vdW-DF2 force constants of an adsorbate by finite differences in our DFT code, 3 runs (78 atoms): 490 to 1,466 s each on 16 vCPUs (AMD EPYC, Intel Xeon)."]}